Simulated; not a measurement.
{"formula": "NaCrSnSe4", "space_group": "Pm", "property": "magnetocrystalline anisotropy and orbital moments", "method": {"name": "r²SCAN with spin–orbit coupling, in the projected form, by second variation", "program": "dft", "known_error": "On insulators with first-row d³ or high-spin d⁵ ions in our tests, it missed the measured anisotropy by up to 0.35 meV per magnetic atom. On eight of those in the DFT code, second variation missed by up to 0.13 meV, which was half of that crystal's measured value, and gave the wrong sign for one with a tiny anisotropy. r²SCAN has no unique form for spins that can tilt. On 60 random magnets with small cells, in the DFT code but with older PAW data and coarser k-meshes, the spin–orbit part in its multicollinear form, which we trust less, differed from the projected form's by a median of 21%, and had the other sign for 6. In the projected form, second variation came within 10% of self-consistent runs for 56 of the 58 of those that had both."}, "notes": ["In the calculated order, spins are parallel out to 3.78 Å, and opposed in all of the Cr–Cr pairs at 6.49 Å and in 2/3 at 7.52 Å. The real crystal's pattern can be another.", "The anisotropy is for 0 K, and includes the dipolar energy. We haven't tested the orbital moments against measurements.", "An element's sites are numbered as they come in the structure.", "The remaining notes are on the crystal's structure and ground state.", "Without a U, the gap in r²SCAN+rVV10 of a compound with moments on an open d shell can be several times too narrow.", "r²SCAN+rVV10 can choose the wrong magnetic order, or give one to a crystal that really has none."], "structure": {"cell": {"a": 6.49, "b": 3.783, "c": 7.525, "beta": 109.3}, "sites": [["Na", "1a", 0, 0, 0], ["Cr", "1a", 0.1416, 0, 0.5118], ["Sn", "1b", 0.6443, 0.5, 0.5034], ["Se", "1a", 0.5442, 0, 0.7172], ["Se", "1a", 0.7451, 0, 0.2921], ["Se", "1b", 0.0679, 0.5, 0.7137], ["Se", "1b", 0.2156, 0.5, 0.3094]], "relaxed_in": "r²SCAN+rVV10", "starting_structure": "a calculated one, made by putting other elements into a structure from the Materials Project or the Crystallography Open Database and relaxing it with the learned potential PET-OMat"}, "values": {"anisotropy_constant_MJ_per_m3": 0.065, "anisotropy_energy_meV_per_magnetic_atom": 0.071, "easy_axis": "[1 0 0.04]", "direction_is_clear_of_the_known_error": false, "orbital_moments_μB": {"spins along [1 0 0.04]": {"Cr": -0.002, "Se1": 0.002, "Se2": 0.002, "Se3": 0.004, "Se4": 0.004}, "spins along b": {"Cr": -0.005, "Se1": 0.003, "Se2": 0.003, "Se3": 0.004, "Se4": 0.004}}}, "ground_state": {"method": "r²SCAN+rVV10", "program": "dft", "energy_above_hull_meV_per_atom": 8, "magnetic_order": "antiferromagnetic"}, "notes_on_the_results": {"notes": ["Spin–orbit coupling is added to the collinear state by second variation. In r²SCAN the spin moments within atomic spheres are Cr ±2.90, Se1 ±0.04, Se2 ±0.05, Se3 ±0.08, Se4 ±0.08 μB. Without spin–orbit coupling, and on a rough k-mesh, the gap is about 0.7 eV.", "The easiest direction comes out as [1 0 0.04]. Spins along b cost 0.071 meV per magnetic atom more, and along [103], the hardest, 0.072. The barrier between the first two is K = 0.065 MJ/m³, to within about 0.001 from the k-points and their smearing. In our tests on insulators semilocal functionals have missed by as much as this K, so which direction is easiest is in some doubt.", "In meV per magnetic atom, the energy along b less that along [1 0 0.04] is made of +0.108 from spin–orbit coupling in second variation and −0.038 from the dipolar fields between the atoms (without a sample's shape). Half the change in each element's spin–orbit energy is Na +0.000, Cr +0.071, Sn −0.005, Se +0.038. That splits what two elements cause together equally between them, and would add up to the first part if second order were exact.", "Orbital moments are means over a site's atoms, projected on orthogonalised (Löwdin) atomic orbitals, in second variation, and positive where parallel to the atom's spin.", "The dipolar part is summed over the spin density of the run without spin–orbit coupling. It leaves out each atom's field on itself, taking an atom to be all the points that lie nearest to it. With touching spheres as the atoms, it would be −0.037 meV per magnetic atom, in place of −0.038.", "In its projected form, r²SCAN sees the spin density only along the direction that is being tested, so a tilt of the spins away from that direction has no exchange field.", "The finest k-mesh has 384 points, with a smearing of 0.05 eV. The directions are compared by their free energies at that smearing. The PAW data and the cutoff, of 528 eV, are the defaults of the DFT code."]}, "run_times": {"this_property": ["r²SCAN single point (14 atoms, 48 k-points, spin-polarised): 26 s on 4 vCPUs (Intel Xeon).", "NumPy and SciPy, dipolar sum over the spin density: 8 s on 4 vCPUs (Intel Xeon).", "r²SCAN single point with force-theorem magnetic anisotropy, continued from the converged state, 2 runs (14 atoms, 48 k-points, spin-polarised): 2.1 min and 7.6 min (384-point k-mesh for the non-self-consistent bands) on 4 vCPUs (Intel Xeon).", "Together these used 41 vCPU-minutes."]}}